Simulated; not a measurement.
{"formula": "YCrO4", "space_group": "I4_1/amd", "property": "the elastic constants, and the bulk, shear and Young's moduli", "method": {"name": "small strains, starting from the crystal as relaxed in r²SCAN+rVV10", "program": "our DFT code", "run_in": "r²SCAN+rVV10", "as_run": ["Our DFT code strained the relaxed crystal, in r²SCAN+rVV10."], "in_general": "The cell is strained slightly along each independent direction, its atoms are relaxed, and the elastic constants are read from the stresses, in the ground state's own method and magnetic order. The moduli are Hill's means for a dense polycrystal at 0 K. They say how a perfect crystal gives at first, and nothing of when it yields or breaks. Our DFT code, VASP or ABINIT gives the forces and stresses, and our own scripts fit the constants to them. Outside our DFT code they also relax the atoms, and they correct VASP's stress for its cutoff.", "caveats": ["The ground state's runs didn't search the filling of the open d or f shell, so a state of lower energy, perhaps with a gap, may have been missed."]}, "notes": ["Our DFT code strained the relaxed crystal, in r²SCAN+rVV10."], "caution": "Some of these results are doubtful; see the notes after them.", "structure": {"origin_choice": 2, "cell": {"a": 7.088, "c": 6.233}, "sites": [["Y", "4a", 0, 0.75, 0.125], ["Cr", "4b", 0, 0.25, 0.375], ["O", "16h", 0, 0.0659, 0.2025]], "relaxed_in": "r²SCAN+rVV10", "starting_structure": "a measured one from the Crystallography Open Database"}, "values": {"bulk_modulus_in_GPa": null, "shear_modulus_in_GPa": null, "Young's_modulus_in_GPa": null}, "notes_on_the_results": {"notes": ["Stiffness: no reliable result. A strained cell lies 1.5 meV per atom lower than it would if its stress were linear in the strain, so the stresses give no reliable elastic constants. That can happen where a strain lets an open shell's orbitals or spins settle into another state, or where the crystal is near an instability.", "A linear fit to the stresses all the same gives, in GPa, C₁₁ = 234, C₁₂ = 73.7, C₁₃ = 93.4, C₃₃ = 325, C₄₄ = 49.1, C₆₆ = 27.5 (atoms relaxed under strains of about 2%, x along a and y in the plane of a and b). Hill's mean of those gives a bulk modulus of 144 GPa and a shear modulus of 55.3 GPa. These numbers may be far off, and don't count as results."]}, "run_times": {"this_calculation": ["Our DFT code, r²SCAN+rVV10 relaxation in a fixed cell for the elastic constants, 5 runs (12 atoms, 12×12×12 k-mesh, spin-polarised): from 45 s (2 steps) to 9.0 min (7 steps) on 16 vCPUs, summing to 32 min."]}}